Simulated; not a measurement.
{"formula": "K2ZrSi3O9", "space_group": "P6_3/m", "property": "point defect", "of": {"defect": "K vacancy"}, "method": {"name": "r²SCAN supercell at one k-point, searched from several starting structures in PBEsol, corrected for its size, and set against HSE06's band edges", "program": "VASP 6.6.1, with our DFT code for the band edges and the permittivity, and pydefect 0.10.1 for the correction", "known_error": "This sort of defect wasn't checked systematically, but donors' levels deeper than 0.1 eV were 0.4 eV from measured ones on average, and anion vacancies' 0.6 eV, and localised holes were up to 0.8 eV too deep; formation energies were 0.5 eV off for Schottky and Frenkel pairs, nearly all in halides, and a like calculation of neutral oxygen vacancies was 0.8 eV off."}, "notes": ["Charges from +1 to −1 were calculated, in a supercell of 90 atoms whose images lie 10.2 Å apart. There, at one mean-value k-point, away from Γ, VASP relaxed eight defect structures with PBEsol, and then, with r²SCAN, the best at each charge that the defect held. A relaxation stops, often at its first step in the second functional, once it is predicted to gain under 4 meV more in the first or 8 meV in the second, and that gain is counted. One that runs out of steps may have up to 50 meV left. The size correction (after Kumagai and Oba) uses a static permittivity of 8.8 to 9.4 by axis.", "The remaining notes are on the crystal's structure and ground state.", "The gap in r²SCAN is typically 20 to 30% too narrow, by our tests."], "caution": "Some of these results are doubtful; see the notes after them.", "values": {"host_band_gap_eV": 6.68, "stable_charges": [0, -1], "further_charges_may_be_stable": true, "transition_levels": [{"charges": "0/-1", "above_valence_band_eV": 1.52, "below_conduction_band_eV": 5.16, "kind": "hole localised at the defect"}], "formation_energy_with_fermi_level_at_valence_band_top_eV": {"+1": 2.4, "0": 1.94, "-1": 3.46}, "formation_energy_with_fermi_level_in_mid_gap_eV": 0.12, "growth_for_these_energies": {"favours_the_defect": "most", "chemical_potentials_from_elements_at_0_K_eV": {"K": -3.02}, "in_equilibrium_with": ["O₂ gas at 1000 K and 1 bar", "solid K₂ZrSi₆O₁₅ (structure by analogy)", "solid ZrSiO₄ from the Materials Project"]}, "opposite_growth": {"chemical_potentials_from_elements_at_0_K_eV": {"K": -0.69}, "in_equilibrium_with": ["elemental Si", "solid K₂ZrSi₂O₇ from the Materials Project", "solid K₂Si₂O₅ from the Materials Project"], "adds_to_formation_energy_eV": 2.34}, "unpaired_electrons": {"0": 1, "-1": 0}, "capture_of_a_carrier": {"charge_before": 0, "captures": "electron", "zero_phonon_line_eV": 5.16, "relaxation_energy_eV": 1.54, "mean_phonon_energy_meV": 72, "huang_rhys_factor": 21.3, "classical_barrier_to_nonradiative_capture_eV": 2.12, "emission_peak_if_radiative_eV": 3.62, "emission_width_at_300_K_eV": 0.84}}, "structure": {"cell": {"a": 6.927, "c": 10.242}, "sites": [["K", "4f", "1/3", "2/3", 0.0547], ["Zr", "2b", 0, 0, 0], ["Si", "6h", 0.3859, 0.1241, 0.25], ["O", "6h", 0.4841, 0.3949, 0.25], ["O", "12i", 0.0161, 0.7611, 0.6167]], "relaxed_in": "r²SCAN", "starting_structure": "a measured one from the Crystallography Open Database"}, "ground_state": {"method": "r²SCAN", "program": "our DFT code", "energy_above_hull_meV_per_atom": 0, "magnetic_order": "none"}, "notes_on_the_results": {"notes": ["Aligned by the mean electrostatic potential, HSE06's valence-band top lies 0.81 eV below r²SCAN's, and its conduction-band bottom 0.24 eV above r²SCAN's, whose gap is 5.63 eV with the supercell's settings. Unless it is said below, a deep level stays put while those edges move, so its depth changes by that edge's shift.", "At the level (0/−1) the hole is localised on a single O (one with 1 K, 1 Si and 1 Zr neighbours). Its energy is taken from the orbital that it empties, in the distorted cell with that orbital filled, since r²SCAN would spread it out, and moves with the valence-band top from r²SCAN to HSE06. It isn't known whether the defect can turn positive, since no starting structure put a second hole into the first one's distortion.", "At a charge of −1, its 9 nearest O (at first 2.81 to 3.26 Å away) move about 0.1 Å outwards. At a charge of 0 the defect has the localised hole. 77% of its orbital is on one O, with 9% on another O nearby. The first O's bond to Si, of 1.60 Å, lengthens by 0.06 Å, its bond to Zr, of 2.07 Å, lengthens by 0.26 Å, and its bond to K, of 2.75 Å, lengthens by 0.11 Å.", "At a charge of +1 it or the atoms near it can rearrange, but the best such structure that was found misses being stable by 0.45 eV where it comes nearest: one Si atom nearby moves 1.1 Å away from the site, and then has 4 O at 1.58 to 1.70 Å, and two O have formed a bond of 1.50 Å.", "At a charge of 0 the defect can capture an electron from the conduction-band bottom, which frees 5.16 eV. The atoms then move, by 3.1 amu^½ Å in mass-weighted distance, and give 1.54 eV to phonons, so the emission peaks at 3.62 eV. Of that relaxation, 0.44 eV is the correction for the cell's size, mostly for the ions' polarisation beyond it. The motion and its forces are only those within the cell. By the forces that set off that motion, the phonons' mean energy is 72 meV, and so the Huang–Rhys factor is 21. That makes the band 0.79 eV wide at half its height in the cold, and 0.84 eV at 300 K. The two states' parabolas cross 2.1 eV up, which is the classical barrier to capture without light. Any error in HSE06's gap passes into these energies. Stiff modes rule the phonons' mean energy, so the Huang–Rhys factor is a lower bound. The electron is taken from its band's edge, though by this method it first traps itself in this crystal, by 0.80 eV, which would lower the zero-phonon line by as much. In our tests in GaN, this method's emission peaks were 0.15 to 0.9 eV too low.", "By this method a hole also traps itself in the perfect crystal, by 0.95 eV, so no more than the rest of its depth binds it to the defect.", "O₂ is taken as no richer than at 1000 K and 1 bar, and all else is at 0 K. With the Fermi level less than 3.22 eV below the conduction-band bottom its energy is below zero, so it would form until it had pushed the Fermi level back.", "Only the nearest neighbours are listed, so longer bonds may be left out. HSE06 often makes so wide a gap too narrow, by a few tenths of an eV or, in the widest, by over 2 eV, so levels may lie further from one edge or both than is given, and one just inside the true gap may be missed. The edges' error also passes into the formation energies of charged states, and of those with a shallow or localised carrier."]}, "run_times": {"this_property": ["Our DFT code, r²SCAN single point (30 atoms, 48 k-points): 14 s on 4 vCPUs (Intel Xeon 6975P-C).", "Our DFT code, HSE06 single point with band energies (30 atoms, 18 k-points, bands at 1 k-point): 97 s on 16 vCPUs (Intel Xeon).", "Our DFT code, r²SCAN single point with band energies (30 atoms, 75 k-points, bands at 4 k-points): 9 s on 16 vCPUs (Intel Xeon).", "Our DFT code, r²SCAN DFPT Γ-point phonons, permittivity and Born charges with their ground state (30 atoms, 48 k-points, further k-points of its own for the field's response): 2.6 min on 16 vCPUs (Intel Xeon).", "pydefect, finite-size charge corrections, 16 runs: 2 to 3 s each on 4 vCPUs, summing to 38 s.", "Its runs, timed or not, include those on the perfect crystal, and any on an element, but not those behind its hull of competing phases."]}}